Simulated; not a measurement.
{"formula": "Li3RhNp2Se6", "space_group": "C2/m", "property": "Bader charges", "method": {"name": "r²SCAN, with Bader's analysis of the density", "program": "our DFT code", "known_error": "In our tests on over 100 crystals, our DFT code's and VASP's mean charges of an element differed by 0.01 e in the median, and by about 0.3 e at most, in perchlorates, where our DFT code's match a calculation with all the electrons."}, "notes": ["A Bader charge is not an oxidation state: in a salt it's usually smaller, and in an alloy it also counts how the atoms share the space.", "Our own script averages the atoms' charges, and gives any maximum of the density on a bond between two like atoms of a non-metal or metalloid to those atoms.", "The values leave out spin–orbit coupling.", "The remaining notes are on the crystal's structure and ground state.", "A partly filled 5f shell has several states in r²SCAN, and a calculation can end in one that is up to 0.1 eV per atom above the lowest, with another gap and another ranking of the magnetic orders.", "The ground state's moments on neptunium are the spins alone, without the orbital moments that spin–orbit coupling brings. The real moments on neptunium, and their order, may be quite different, or they may vanish.", "r²SCAN puts the filled 5f levels of neptunium too high and the empty ones too low, so the real gap may be much wider than r²SCAN's.", "The ground state's two gaps alone don't show whether spin–orbit coupling has inverted the bands.", "With spin–orbit coupling a gap in r²SCAN is usually too narrow, unless the bands are inverted, so it needn't be nearer the real one than the gap without.", "r²SCAN can choose the wrong magnetic order, or give one to a crystal that really has none."], "caution": "The crystal's structure or ground state is in some doubt; see the notes after the results.", "values": {"mean_charges_e": {"Li": 0.9, "Rh": 0.4, "Np": 1.77, "Se": -1.11}, "mean_basin_volumes_Å3": {"Li": 4.0, "Rh": 16.4, "Np": 21.5, "Se": 33.0}}, "structure": {"cell": {"a": 6.987, "b": 11.852, "c": 6.87, "beta": 108.67}, "sites": [["Li", "2a", 0, 0, 0], ["Li", "4g", 0, 0.3563, 0], ["Rh", "2d", 0, 0.5, 0.5], ["Np", "4h", 0, 0.1739, 0.5], ["Se", "4i", 0.2769, 0, 0.7336], ["Se", "8j", 0.2325, 0.3529, 0.7503]], "relaxed_in": "r²SCAN", "starting_structure": "a calculated one from the Alexandria database"}, "ground_state": {"method": "r²SCAN", "program": "our DFT code", "energy_above_hull_meV_per_atom": 73, "magnetic_order": "ferromagnetic", "kind_of_order_is_decided_in_this_method": false}, "notes_on_the_results": {"notes": ["The remaining notes are on the crystal's structure and ground state.", "The magnetic order is undecided, since the lowest states are too close to rank with confidence.", "The gap depends on the order: in r²SCAN and on the same k-points, another state, with opposed spins and no net moment, has a gap that is 0.09 eV wider."]}, "run_times": {"this_property": ["Our DFT code, r²SCAN single point with Bader charges (12 atoms, 192 k-points, spin-polarised): 8.9 min on 16 vCPUs (Intel Xeon)."]}}